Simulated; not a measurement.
{"formula": "CoPd2", "space_group": "Immm", "property": "shifts of the vibrations at Γ with pressure", "method": {"name": "harmonic modes at Γ, from force constants by displacements in r²SCAN, in cells with 2% less and more volume, with the shape and atoms relaxed, in the same magnetic order", "program": "The DFT code, with our own scripts for the modes and their slopes", "known_error": "In our only test on a metal, Sb, the slope was nearly twice the measured one, while in 14 insulators without moments, half of 62 measured slopes, all under 10 cm⁻¹ per GPa, were met within 0.4."}, "notes": ["A Grüneisen parameter is −d ln ν/d ln V, and a slope is that times the frequency over the bulk modulus, both at zero pressure and 0 K.", "In our tests, two codes' Grüneisen parameters differed by up to 0.15 for lines above 170 cm⁻¹, and mostly by up to 0.4 for those from 90 to 150, and none under 90 was compared. For a line near 90 cm⁻¹ that pressure softens fast, they were −5.9 and −4.4.", "In our tests on 20 non-magnetic metals in r²SCAN, 1.5 times the k-points along each axis changed the highest line's Grüneisen parameter by 3% or less in 18, and by 10 and 14% in the other two.", "The k-points can move a metal's low modes far: in our tests a denser mesh raised one by half in one metal, and made a large imaginary one real in another.", "The remaining notes are on the crystal's structure and ground state.", "r²SCAN puts the magnetic metals Cr, Fe and Co too low in energy beside many of their compounds, so one that has been made can seem unstable, most of all where that element is among its competing phases.", "r²SCAN can give a metal moments that are too large, or that the real one lacks, and can choose the wrong order."], "caution": "Some of these results are doubtful; see the notes after them.", "structure": {"cell": {"a": 2.7, "b": 3.754, "c": 8.209}, "sites": [["Co", "2a", 0, 0, 0], ["Pd", "4i", 0, 0, 0.3388]], "relaxed_in": "r²SCAN", "starting_structure": "a calculated one, made by putting other elements into a structure from the Materials Project or the Crystallography Open Database and relaxing it with the learned potential PET-OMat"}, "values": {"highest_mode_slope_cm-1_per_GPa": 2.8, "highest_mode_gruneisen_parameter": 2.19, "least_gruneisen_parameter_of_modes_from_50_cm-1": 2.19, "modes": [{"frequency_cm-1": 125, "symmetry": "B2g", "allowed_in": "Raman", "gruneisen_parameter": 2.3, "slope_cm-1_per_GPa": 1.6, "kinetic_energy_and_motion": "Pd 100%"}, {"frequency_cm-1": 139, "symmetry": "B3u", "allowed_in": "infrared", "gruneisen_parameter": 2.5, "slope_cm-1_per_GPa": 2.0, "kinetic_energy_and_motion": "Co 78%, Pd 22%"}, {"frequency_cm-1": 182, "symmetry": "B3g", "allowed_in": "Raman", "gruneisen_parameter": 2.7, "slope_cm-1_per_GPa": 2.8, "kinetic_energy_and_motion": "Pd 100%"}, {"frequency_cm-1": 183, "symmetry": "B1u", "allowed_in": "infrared", "gruneisen_parameter": 2.3, "slope_cm-1_per_GPa": 2.4, "kinetic_energy_and_motion": "Co 78%, Pd 22%"}, {"frequency_cm-1": 204, "symmetry": "B2u", "allowed_in": "infrared", "gruneisen_parameter": 2.27, "slope_cm-1_per_GPa": 2.7, "kinetic_energy_and_motion": "Co 78%, Pd 22%"}, {"frequency_cm-1": 219, "symmetry": "Ag", "allowed_in": "Raman", "gruneisen_parameter": 2.19, "slope_cm-1_per_GPa": 2.8, "kinetic_energy_and_motion": "Pd 100%"}], "bulk_modulus_GPa": 173, "percent_change_of_axes_for_1_percent_of_volume": {"a": 0.32, "b": 0.3, "c": 0.37}}, "ground_state": {"method": "r²SCAN", "program": "dft", "energy_above_hull_meV_per_atom": 32, "magnetic_order": "ferromagnetic"}, "notes_on_the_results": {"notes": ["If it's really a metal, free electrons largely hide the infrared lines.", "A separate calculation of its harmonic spectrum, by frozen waves, found no imaginary mode at its own wavevectors.", "The remaining notes are on the crystal's structure and ground state.", "The crystal lies 32 meV per atom above another structure of this formula, one from Alexandria in space group I4/mmm."]}, "run_times": {"this_property": ["r²SCAN relaxation in a fixed cell, 8 runs (3 atoms, 5,184 k-points, spin-polarised): from 18 s (1 step) to 30 s (3 steps) on 16 vCPUs (AMD EPYC), summing to 3.0 min.", "r²SCAN finite-difference Γ-point phonons with their ground state, 3 runs (3 atoms, 4,608 k-points, spin-polarised): 4.5 to 15 min each on 16 vCPUs (Intel Xeon), summing to 24 min.", "Together these used 7.3 vCPU-hours."]}}